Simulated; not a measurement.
{"material": "amorphous Al₁O₀.₆N₀.₆ on 4H-SiC", "family": "amorphous insulators on GaN and silicon carbide", "design": {"channel": "4H-SiC", "host": "Al", "guest": null, "share": 0.1, "nitrogen": 0.5}, "what": "one cell of amorphous Al₁O₀.₆N₀.₆", "formula": "Al60N36O36", "method": "Quenched from the melt with the learned potential PET-MAD, which also gave the vibrations, and relaxed with its cell in r²SCAN (our DFT code). The gap with vibrations is from one snapshot, so its difference from the gap at rest is noisy. A gap is at Γ. It passes over one filled level for every 20 anions, and up to as many empty ones that are spread over fewer than ten atoms. Our DFT code is version 0.2.0, and VASP is version 6.6.1, in our patched build r10. PET-MAD gives forces in two ways, as the gradient of its energy and by a quicker direct prediction, which needn't agree with it. This cell was quenched with the gradient, and the glasses in the method's own check against measurements with the direct forces. The optical permittivity is from r²SCAN in VASP.", "check_against_measurements": {"summary": "Barriers for holes were compared with 18 photoemission values from three groups, mostly of simple oxides on GaN. A change of insulator within one group's values was 0.63 eV off, against 1.03 eV for predicting no change, but among the metal oxides alone it was hardly better than predicting no change. Barriers for electrons failed the same check (1.6 eV off, no better than no change), and oxynitrides, the interface's own dipole and the other properties are unchecked.", "properties": {"barrier for holes": {"bar": "missed, with an error in a change of 0.63 eV, where 0.5 was allowed and predicting no change gives 1.03", "least_change_taken_as_resolved": "0.65 eV"}}, "failed": {"barrier for electrons": "an error in a change of 1.63 eV, against a bar of 0.50 and 1.60 for predicting no change"}}, "known_limit": "Against 12 measured cases on GaN and SiC, ten of this method's conduction edges were within about 0.8 eV, as often high as low. MgO's was about 3 eV too low, and that of an oxide of Al and Ti 1.5 eV too high. So a change in the barrier for electrons between insulators was no better than predicting none.", "caveats": ["By our own rule, a cell is partly crystallised if its cations' strongest Bragg peak is over half a perfect crystal's. Glassy ones have 0.15 to 0.4 of it, and some lie between.", "The hybrid's gaps of these glasses can miss those of real films by about 2 eV either way. Silica's is 9.9 eV against a measured 8.9 (Afanas'ev and Stesmans, 2000), and MgO's barriers on GaN are 2.3 eV for holes and 0.1 for electrons, against a measured 1.2 and 2.8 (Supardan and colleagues, 2019)."], "quench_ps": 13.8, "partly_crystallised": false, "density_g_cm3": 3.012, "optical_permittivity_zz": 3.531, "gap_ev": {"r2scan": 3.28, "hse06": 4.121, "dielectric_dependent_pbe0": 5.13, "dielectric_dependent_pbe0_with_vibrations": 5.1}, "cations": {"Al": {"anions_around": 4.133, "median_bond_angstrom": 1.856}}, "largest_force_left_ev_angstrom": 0.016, "structure_from_learned_potential": {"lattice_angstrom": [[11.434, 0.0, 0.0], [0.0, 11.434, 0.0], [0.0, 0.0, 11.434]], "sites_fractional": [["Al", 0.5096, 0.1585, 0.0226], ["Al", 0.0018, 0.5779, 0.8479], ["Al", 0.3111, 0.9146, 0.6769], ["O", 0.8912, 0.5757, 0.2074], ["N", 0.8001, 0.1692, 0.1703], ["Al", 0.4142, 0.1357, 0.5313], ["Al", 0.819, 0.6522, 0.6574], ["Al", 0.1581, 0.4988, 0.4627], ["Al", 0.3085, 0.4925, 0.2575], ["O", 0.3141, 0.4989, 0.4148], ["O", 0.8616, 0.7843, 0.1044], ["Al", 0.4305, 0.2601, 0.2877], ["O", 0.1753, 0.4811, 0.638], ["O", 0.5401, 0.1735, 0.7725], ["O", 0.6992, 0.5827, 0.0498], ["N", 0.7494, 0.5251, 0.5624], ["N", 0.3861, 0.1279, 0.373], ["O", 0.4429, 0.531, 0.6036], ["Al", 0.6483, 0.2778, 0.8355], ["Al", 0.4388, 0.2883, 0.7297], ["Al", 0.9409, 0.908, 0.0381], ["N", 0.4779, 0.8938, 0.3167], ["Al", 0.8342, 0.2365, 0.4965], ["N", 0.9946, 0.5185, 0.4236], ["O", 0.291, 0.7364, 0.2271], ["Al", 0.229, 0.0858, 0.3847], ["Al", 0.3316, 0.9359, 0.9833], ["N", 0.1378, 0.6812, 0.5136], ["N", 0.1567, 0.5385, 0.2387], ["Al", 0.0379, 0.3323, 0.0068], ["N", 0.3555, 0.8175, 0.5559], ["Al", 0.3224, 0.883, 0.268], ["O", 0.1698, 0.1471, 0.2508], ["Al", 0.1138, 0.6246, 0.6598], ["Al", 0.0582, 0.2498, 0.4903], ["Al", 0.0301, 0.9283, 0.3158], ["Al", 0.6991, 0.6619, 0.4485], ["Al", 0.6978, 0.453, 0.7008], ["O", 0.9484, 0.1807, 0.3945], ["N", 0.6288, 0.7865, 0.9353], ["Al", 0.1661, 0.046, 0.1277], ["Al", 0.1998, 0.4201, 0.788], ["O", 0.7819, 0.333, 0.7717], ["N", 0.201, 0.0866, 0.9758], ["Al", 0.8693, 0.9192, 0.8114], ["Al", 0.2011, 0.8263, 0.5001], ["N", 0.1416, 0.6809, 0.8126], ["O", 0.4084, 0.2748, 0.9903], ["O", 0.9992, 0.9536, 0.4755], ["Al", 0.3444, 0.4228, 0.0164], ["Al", 0.7142, 0.6595, 0.9087], ["Al", 0.6537, 0.8435, 0.6582], ["O", 0.8622, 0.9369, 0.3025], ["Al", 0.2204, 0.1771, 0.6772], ["Al", 0.9504, 0.2902, 0.7663], ["Al", 0.0608, 0.0858, 0.8875], ["O", 0.9199, 0.9647, 0.6721], ["Al", 0.5997, 0.8201, 0.2393], ["N", 0.1641, 0.1332, 0.5269], ["N", 0.0153, 0.7615, 0.3091], ["Al", 0.3959, 0.6817, 0.1169], ["O", 0.5371, 0.9046, 0.7427], ["N", 0.3973, 0.2826, 0.5784], ["Al", 0.418, 0.4173, 0.4993], ["N", 0.4121, 0.5205, 0.132], ["N", 0.8527, 0.7324, 0.5137], ["Al", 0.8173, 0.1455, 0.0013], ["O", 0.7152, 0.1824, 0.566], ["N", 0.4366, 0.6804, 0.7699], ["Al", 0.1556, 0.3022, 0.2473], ["Al", 0.6644, 0.2566, 0.1396], ["O", 0.8856, 0.6309, 0.9336], ["Al", 0.2677, 0.2238, 0.9407], ["Al", 0.8766, 0.4456, 0.4988], ["N", 0.8017, 0.9864, 0.9532], ["N", 0.0725, 0.1406, 0.7366], ["N", 0.5554, 0.3998, 0.7718], ["Al", 0.4498, 0.5214, 0.7687], ["O", 0.3532, 0.0665, 0.6733], ["N", 0.3643, 0.7627, 0.9879], ["N", 0.9532, 0.2078, 0.9368], ["O", 0.9608, 0.6043, 0.6993], ["Al", 0.8623, 0.7851, 0.2608], ["O", 0.1986, 0.3389, 0.0263], ["N", 0.2935, 0.8967, 0.8289], ["O", 0.5116, 0.361, 0.3809], ["N", 0.5257, 0.1762, 0.1843], ["O", 0.7207, 0.5872, 0.7748], ["O", 0.1542, 0.9006, 0.6445], ["Al", 0.4856, 0.7945, 0.8708], ["Al", 0.1385, 0.8459, 0.8135], ["N", 0.0155, 0.9169, 0.8886], ["N", 0.9438, 0.3153, 0.5909], ["Al", 0.0542, 0.0276, 0.6127], ["Al", 0.0038, 0.4897, 0.2614], ["Al", 0.4768, 0.0359, 0.7953], ["O", 0.6333, 0.5622, 0.3366], ["N", 0.2821, 0.2769, 0.7879], ["O", 0.3082, 0.3371, 0.2356], ["Al", 0.2988, 0.6687, 0.8681], ["Al", 0.6611, 0.0605, 0.5061], ["O", 0.7818, 0.7997, 0.7404], ["O", 0.3034, 0.9641, 0.1388], ["O", 0.644, 0.3994, 0.1886], ["O", 0.719, 0.7605, 0.3158], ["O", 0.5177, 0.0163, 0.5331], ["Al", 0.4865, 0.8687, 0.4768], ["N", 0.0367, 0.9623, 0.1529], ["Al", 0.6578, 0.4116, 0.3458], ["Al", 0.8926, 0.2606, 0.2673], ["N", 0.0083, 0.342, 0.1809], ["Al", 0.5927, 0.5517, 0.169], ["Al", 0.4475, 0.6882, 0.6097], ["O", 0.6572, 0.0625, 0.3534], ["N", 0.7987, 0.3468, 0.3805], ["Al", 0.8437, 0.6303, 0.0806], ["N", 0.2033, 0.9252, 0.368], ["N", 0.0429, 0.4193, 0.8558], ["Al", 0.1443, 0.6924, 0.2494], ["O", 0.6589, 0.9401, 0.1549], ["Al", 0.6529, 0.9284, 0.9947], ["Al", 0.8735, 0.8897, 0.5407], ["Al", 0.7601, 0.0311, 0.2415], ["N", 0.6634, 0.2184, 0.9815], ["N", 0.487, 0.0104, 0.9571], ["Al", 0.9894, 0.6773, 0.4463], ["N", 0.3195, 0.5016, 0.8731], ["N", 0.5848, 0.7488, 0.5418], ["O", 0.1418, 0.3436, 0.4015], ["O", 0.5378, 0.7023, 0.1709], ["O", 0.7282, 0.9379, 0.5586], ["Al", 0.5104, 0.0534, 0.2926]]}, "structure_after_r2scan": {"lattice_angstrom": [[11.261, 0.129, 0.098], [0.129, 11.636, -0.043], [0.098, -0.043, 11.358]], "sites_fractional": [["Al", 0.5117, 0.1604, 0.0212], ["Al", 0.0005, 0.5787, 0.8488], ["Al", 0.3175, 0.918, 0.6757], ["O", 0.8922, 0.5785, 0.2062], ["N", 0.8014, 0.1674, 0.1704], ["Al", 0.4113, 0.1382, 0.5307], ["Al", 0.8187, 0.6506, 0.657], ["Al", 0.1572, 0.4873, 0.4709], ["Al", 0.308, 0.4903, 0.2541], ["O", 0.3095, 0.4945, 0.4128], ["O", 0.8643, 0.7872, 0.1066], ["Al", 0.431, 0.2596, 0.2882], ["O", 0.1756, 0.4812, 0.6388], ["O", 0.5397, 0.1741, 0.7726], ["O", 0.6986, 0.5875, 0.0498], ["N", 0.7516, 0.5267, 0.5631], ["N", 0.3859, 0.1302, 0.3718], ["O", 0.4442, 0.5325, 0.599], ["Al", 0.6485, 0.2774, 0.8328], ["Al", 0.4375, 0.2888, 0.729], ["Al", 0.9423, 0.9083, 0.04], ["N", 0.4788, 0.8964, 0.3167], ["Al", 0.8335, 0.2385, 0.498], ["N", 0.9992, 0.5189, 0.422], ["O", 0.2929, 0.7355, 0.2325], ["Al", 0.2292, 0.085, 0.3825], ["Al", 0.33, 0.9423, 0.9837], ["N", 0.1388, 0.6857, 0.5173], ["N", 0.1573, 0.5391, 0.22], ["Al", 0.034, 0.3343, 0.0085], ["N", 0.3558, 0.819, 0.554], ["Al", 0.3232, 0.8806, 0.2682], ["O", 0.1706, 0.148, 0.2488], ["Al", 0.1167, 0.6272, 0.6612], ["Al", 0.0592, 0.246, 0.4876], ["Al", 0.0314, 0.9267, 0.3175], ["Al", 0.7003, 0.6609, 0.4476], ["Al", 0.6998, 0.4548, 0.7024], ["O", 0.9486, 0.1789, 0.3941], ["N", 0.6207, 0.7909, 0.9325], ["Al", 0.1654, 0.0462, 0.1287], ["Al", 0.1976, 0.419, 0.79], ["O", 0.7836, 0.3336, 0.7717], ["N", 0.2048, 0.0852, 0.9752], ["Al", 0.8703, 0.9158, 0.8142], ["Al", 0.198, 0.8293, 0.5025], ["N", 0.142, 0.682, 0.8145], ["O", 0.4088, 0.2746, 0.9871], ["O", 0.0007, 0.9493, 0.4792], ["Al", 0.3449, 0.4208, 0.017], ["Al", 0.7103, 0.6643, 0.9089], ["Al", 0.6535, 0.8411, 0.659], ["O", 0.8604, 0.9359, 0.3071], ["Al", 0.2151, 0.1745, 0.6802], ["Al", 0.9506, 0.2883, 0.7663], ["Al", 0.0594, 0.0856, 0.8897], ["O", 0.9173, 0.9632, 0.6752], ["Al", 0.6004, 0.819, 0.2363], ["N", 0.1647, 0.1308, 0.5283], ["N", 0.0185, 0.7618, 0.3099], ["Al", 0.395, 0.6797, 0.1169], ["O", 0.532, 0.906, 0.7383], ["N", 0.4004, 0.2845, 0.5767], ["Al", 0.4187, 0.4175, 0.4984], ["N", 0.4161, 0.5199, 0.1298], ["N", 0.8525, 0.731, 0.5134], ["Al", 0.8173, 0.1441, 0.0006], ["O", 0.7194, 0.1762, 0.5694], ["N", 0.4339, 0.6771, 0.7692], ["Al", 0.1569, 0.3002, 0.2423], ["Al", 0.6648, 0.2567, 0.1393], ["O", 0.8835, 0.6393, 0.9328], ["Al", 0.2669, 0.2233, 0.9415], ["Al", 0.8792, 0.4449, 0.4972], ["N", 0.8004, 0.9862, 0.9537], ["N", 0.0653, 0.1404, 0.7378], ["N", 0.5548, 0.3985, 0.7694], ["Al", 0.4499, 0.521, 0.7649], ["O", 0.3508, 0.0699, 0.6756], ["N", 0.3555, 0.7597, 0.99], ["N", 0.9535, 0.2099, 0.9395], ["O", 0.9624, 0.604, 0.6997], ["Al", 0.864, 0.7871, 0.2642], ["O", 0.1966, 0.3363, 0.0284], ["N", 0.304, 0.8959, 0.8291], ["O", 0.5119, 0.3617, 0.3772], ["N", 0.5272, 0.1763, 0.183], ["O", 0.7182, 0.5875, 0.777], ["O", 0.1562, 0.9047, 0.6508], ["Al", 0.4738, 0.7962, 0.8671], ["Al", 0.1456, 0.8452, 0.8147], ["N", 0.0194, 0.9184, 0.8903], ["N", 0.9456, 0.3162, 0.5892], ["Al", 0.0516, 0.0268, 0.6149], ["Al", 0.0055, 0.4906, 0.2571], ["Al", 0.4776, 0.0383, 0.7951], ["O", 0.6336, 0.5615, 0.3365], ["N", 0.277, 0.2756, 0.7873], ["O", 0.31, 0.3376, 0.231], ["Al", 0.2971, 0.661, 0.8732], ["Al", 0.6618, 0.059, 0.5075], ["O", 0.7839, 0.7975, 0.7407], ["O", 0.3046, 0.9633, 0.1407], ["O", 0.6486, 0.3998, 0.1853], ["O", 0.7189, 0.7579, 0.3142], ["O", 0.515, 0.0178, 0.5319], ["Al", 0.4892, 0.8705, 0.4768], ["N", 0.0367, 0.9634, 0.1542], ["Al", 0.6586, 0.4132, 0.3437], ["Al", 0.8923, 0.2591, 0.2674], ["N", 0.0063, 0.3427, 0.1822], ["Al", 0.5925, 0.5518, 0.1693], ["Al", 0.4466, 0.6884, 0.6079], ["O", 0.6567, 0.0656, 0.3544], ["N", 0.7994, 0.3472, 0.3825], ["Al", 0.8427, 0.6367, 0.0817], ["N", 0.2031, 0.9278, 0.3693], ["N", 0.0398, 0.4209, 0.859], ["Al", 0.146, 0.6891, 0.2452], ["O", 0.6578, 0.9409, 0.1557], ["Al", 0.6474, 0.93, 0.9934], ["Al", 0.8739, 0.8859, 0.5442], ["Al", 0.7614, 0.0313, 0.2411], ["N", 0.6647, 0.2191, 0.9796], ["N", 0.4878, 0.0148, 0.9576], ["Al", 0.9931, 0.676, 0.4466], ["N", 0.3185, 0.4982, 0.8732], ["N", 0.5857, 0.7487, 0.5423], ["O", 0.1428, 0.3394, 0.3999], ["O", 0.5355, 0.7015, 0.1744], ["O", 0.726, 0.9354, 0.5596], ["Al", 0.5115, 0.0528, 0.2896]]}, "run_times": ["r²SCAN and HSE06 on the channel's crystal in our DFT code (8 atoms): 8 s on 16 vCPUs (Intel Xeon).", "melt and quench of the insulator on the channel with PET-MAD, 10 runs (303 atoms): 832 to 2,089 s each on 16 vCPUs (AMD EPYC, Intel Xeon).", "r²SCAN relaxation of the stack in our DFT code, 10 runs (399 atoms): 154 to 648 s each on 16 vCPUs (AMD EPYC, Intel Xeon).", "melt, quench and vibrations of the glass with PET-MAD, on its energy's gradient, 6 runs (132 atoms): 3,663 to 5,017 s each on 4 vCPUs (Intel Xeon).", "r²SCAN relaxation of the glass in our DFT code, 6 runs (132 atoms): 74 to 415 s each on 16 vCPUs (AMD EPYC, Intel Xeon).", "levels of the glass in our DFT code, once with HSE06 and twice with dielectric-dependent PBE0, 6 runs (132 atoms): 124 to 283 s each on 16 vCPUs (AMD EPYC)."]}